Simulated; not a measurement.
{"step": "CCHCHCHCCH2CH2CHO* → CCHCHCHCCH2CH2CO* + H*", "face": "Rh(111)", "about": "Part of a network of reactions for the thermal atomic layer deposition of Rh on itself. The slab was cut from the crystal at rev-vdW-DF2's lattice (a = 3.811 Å), and is 6.6 Å thick, with its lowest 50% of atoms held. In rev-vdW-DF2's tests of this slab with Cl, CO and an adatom, a finer k-mesh than the energies' moved an energy of adsorption by up to 0.01 eV (0.6%), a wider cell (where the site was the same) by 0.04 eV (2.1%), and more held layers by 0.06 eV (3.0%), where the percentages are of those energies' mean size. The clean slab has no moment in rev-vdW-DF2, but r²SCAN+rVV10 has a magnetic state that is 3 meV an atom lower, which isn't used.", "method": "Plane-wave PAW DFT in our DFT code. rev-vdW-DF2 made the structures and vibrations, from starts that learned potentials proposed, and r²SCAN+rVV10, optB88-vdW and RPBE are single points on those structures. optB88-vdW is close kin to rev-vdW-DF2, so their agreement shows little, and RPBE has no dispersion, so it binds large fragments too weakly. A star marks what is adsorbed. Each fragment is alone in its cell on a clean face, where a film that grows is crowded and rough. Energies are electronic, with no zero-point energy unless they say so. The slab is Rh64, with its lowest 32 atoms held, in a cell of 1.01 nm² by 22.5 Å, with a dipole correction. Its k-mesh is 2×2 shifted for structures and 3×3 shifted for energies, which are extrapolated from a Gaussian smearing of 0.2 eV. Each energy had a search for lower electronic states. rev-vdW-DF2's also tested for a magnet, and the other methods have spin only where it found one. Wavenumbers are with the slab held still, so by the reduced mass the stretch of a bond to one of its atoms is too low, by up to about half where that atom is much the lighter. Reactants and products are each at their lowest found, and apart, from runs that aren't among those timed here. Atoms count as bonded within 1.22 times the sum of their covalent radii plus 0.1 Å, and hollows of different stacking aren't told apart.", "search": "The learned potential PET-MAD began 18 scans and 40 guesses with the bonds half made, and refined the lowest, which it also tried at 24 other places. Another learned potential climbed from 32 copies of the lowest tops. DFT tried 4 of the lowest paths, and a lower one may exist. Moves between sites and conformers are taken to be faster than the step. One calculator jumped between all these structures, which is the likely cause of any warning on its trajectory's energy.", "known_errors": ["Against 15 barriers of small molecules on Ru, Rh, Ir and NiAl, derived from measurements (three are those of functionals that match molecular beams, one of them RPBE), the mean absolute error was 0.41 eV (46% of the mean size) in rev-vdW-DF2, 0.50 (55%) in r²SCAN+rVV10, 0.35 (39%) in optB88-vdW and 0.16 (18%) in RPBE. On average rev-vdW-DF2 put the 7 from the gas 0.56 eV (77%) too low, the 5 splittings on the surface 0.29 eV (31%) too low and the 3 recombinations 0.28 eV (22%) too high. In rev-vdW-DF2, 29 differences between them of over 0.2 eV (0.87 on average) were 58% off, and 86% had the right sign. So rev-vdW-DF2 missed our pass mark (0.2 eV and 25%, with differences under 50% off and 85% right in sign). RPBE met it. Trends between faces are barely tested. No measured case had a halogen, a precursor or a large ligand, or was on Mo or a silicide.", "A random 162 steps were searched again on PET-MAD alone, about three times as hard and from another seed. In rev-vdW-DF2 its top was over 0.1 eV lower (about 14% of a typical barrier) in 24, and that much higher in 11. Only 10 of the lower ones were converged saddles that lead to the products, and those were at most 0.5 eV lower.", "As a test of the program alone, VASP made r²SCAN+rVV10 single points on the same structures for 1099 steps of smaller fragments without spin. Its barriers differed from our DFT code's by a mean 0.004 eV (0.6% of their mean size), and by at most 0.03."], "outcome": "The top is a saddle that was converged on DFT's forces, with a negative curvature along its mode. DFT relaxations from its two sides gave the structures before and after it. Those could stop at 0.05 eV/Å, so either may be a shelf and no true minimum.", "top_above_the_reactants_eV": {"rev-vdW-DF2": 0.15, "r²SCAN+rVV10": 0.14, "optB88-vdW": 0.2, "RPBE": 0.13, "range": "0.07 eV, 45% of their mean size (0.06 eV without RPBE)"}, "reaction_energy_eV": {"rev-vdW-DF2": -0.66, "r²SCAN+rVV10": -0.73, "optB88-vdW": -0.62, "RPBE": -0.75, "range": "0.13 eV, 19% of their mean size (0.11 eV without RPBE)", "signs": "agree"}, "rates": {"about": "By transition-state theory, at kT/h over the highest in free energy of the top and the two sides, with no tunnelling, diffusion or count of equivalent paths. Where two fragments meet, a constant is per site, and is to be multiplied by both coverages. The adsorbate's atoms vibrate harmonically on a rigid slab, with imaginary modes and those under 50 cm⁻¹ raised to that, which understates the entropy of what is loosely bound.", "°C": [200, 300, 400], "forward": {"rev-vdW-DF2_zero_point_change_to_the_top_eV": -0.14, "rev-vdW-DF2_prefactor_over_the_top_at_300_°C_per_s": "1.5e+13", "log10_rate_constant_per_s": {"rev-vdW-DF2": [13.0, 13.1, 13.1], "r²SCAN+rVV10": [13.0, 13.1, 13.1], "optB88-vdW": [12.5, 12.7, 12.8], "RPBE": [13.0, 13.1, 13.1], "range": [0.5, 0.4, 0.3], "range_without_RPBE": [0.5, 0.4, 0.3]}}, "backward": {"rev-vdW-DF2_zero_point_change_to_the_top_eV": -0.03, "rev-vdW-DF2_prefactor_over_the_top_at_300_°C_per_s": "8.5e+12", "log10_rate_constant_per_s": {"rev-vdW-DF2": [4.5, 6.0, 7.1], "r²SCAN+rVV10": [3.8, 5.5, 6.6], "optB88-vdW": [4.4, 6.0, 7.1], "RPBE": [3.6, 5.2, 6.4], "range": [0.9, 0.8, 0.7], "range_without_RPBE": [0.7, 0.5, 0.5]}}}, "in_rev-vdW-DF2": {"apart": {"CCHCHCHCCH2CH2CHO*": "C to 3 Rh; C to 1 Rh (×4); C to 2 Rh; O to 2 Rh", "CCHCHCHCCH2CH2CO*": "C to 3 Rh; C to 1 Rh (×4); C to 2 Rh; O to 1 Rh", "H*": "H to 3 Rh"}, "along_the_path": {"before": {"eV_against_the_top_on_the_structures_mesh": -0.04, "parting_C15–H16_Å": 1.23, "bonded": "C to 3 Rh; C to 1 Rh (×3); C to 2 Rh (×2); H to 1 Rh; O to 1 Rh"}, "top": {"eV_against_the_top_on_the_structures_mesh": 0.0, "parting_C15–H16_Å": 1.5, "bonded": "C to 3 Rh; C to 1 Rh (×3); C to 2 Rh (×2); H to 1 Rh; O to 1 Rh"}, "after": {"eV_against_the_top_on_the_structures_mesh": -0.79, "parting_C15–H16_Å": 3.96, "bonded": "C to 3 Rh; C to 1 Rh (×4); C to 2 Rh; H to 3 Rh; O to 1 Rh"}}, "at_the_top": {"bonds_to_the_slab_Å": {"C1–Rh(s)": [1.97, 1.98, 2.04], "C2–Rh(s)": [2.18], "C4–Rh(s)": [2.24], "C6–Rh(s)": [2.17], "C8–Rh(s)": [2.06, 2.07], "C15–Rh(s)": [2.04, 2.4], "H16–Rh(s)": [1.65], "O17–Rh(s)": [2.1]}, "own_bonds_Å": {"C1–C2": 1.43, "C2–C4": 1.47, "C4–C6": 1.44, "C6–C8": 1.48, "C8–C9": 1.53, "C9–C12": 1.54, "C12–C15": 1.53, "C15–O17": 1.3}, "bader_charge_e": -0.85, "bader_charges_e": {"C1": -0.34, "C2": -0.06, "C4": -0.07, "C6": -0.07, "C8": -0.18, "C9": 0.05, "C12": 0.05, "C15": 0.58, "O17": -1.01}, "work_function_eV": {"clean": 5.43, "with_it": 4.44}, "d_band_centre_of_the_bonded_atoms_when_clean_eV": -1.77, "largest_move_of_a_slab_atom_Å": 0.22, "wavenumbers_cm-1": "605i 89 138 174 206 228 256 285 323 333 377 409 447 460 507 526 554 567 576 704 746 778 789 808 865 895 920 926 993 1003 1060 1131 1139 1154 1204 1243 1290 1294 1302 1327 1366 1391 1392 1743 2892 2909 2931 2963 2983 3034 3057", "structure_Å": "C1 0.00 0.00 1.28; C2 -1.15 -0.24 2.10; H3 -1.22 -1.13 2.73; C4 -2.15 0.81 2.26; H5 -3.04 0.52 2.83; C6 -1.90 2.21 2.11; H7 -2.57 2.88 2.67; C8 -0.59 2.77 1.72; C9 0.24 3.34 2.88; H10 -0.10 4.38 3.07; H11 -0.03 2.76 3.78; C12 1.78 3.32 2.80; H13 2.12 2.29 2.58; H14 2.18 3.61 3.79; C15 2.36 4.27 1.75; H16 3.77 3.76 1.74; O17 2.42 5.54 2.03; Rh(s) -1.37 -0.82 0.01; Rh(s) 1.39 -0.81 0.14; Rh(s) 0.08 1.62 0.15; Rh(s) -2.71 1.54 0.22; Rh(s) -1.26 3.88 0.10; Rh(s) 4.07 3.86 0.12; Rh(s) 1.42 3.91 -0.02; Rh(s) 2.71 6.24 0.07"}}, "run_times": ["a search for a fragment's poses with the learned potential PET-MAD (81 atoms): 654 s on 16 vCPUs (AMD EPYC).", "a search for a step's saddles with the learned potential PET-MAD (81 atoms): 606 s on 16 vCPUs (AMD EPYC).", "rev-vdW-DF2 search for a saddle and its ends in our DFT code, with the learned potential PET-MAD choosing the steps, 2 runs (81 atoms): 371 to 497 s each on 16 vCPUs (AMD EPYC).", "rev-vdW-DF2 relaxation of a slab in our DFT code (64 atoms): 27 s on 16 vCPUs (AMD EPYC).", "rev-vdW-DF2 single point on a slab in our DFT code, with a search for lower electronic states, 3 runs (64 to 81 atoms): 21 to 277 s each on 16 vCPUs (AMD EPYC).", "r²SCAN+rVV10 single point on a slab in our DFT code, with a search for lower electronic states, 2 runs (64 to 81 atoms): 103 to 149 s each on 16 vCPUs (AMD EPYC).", "optB88-vdW single point on a slab in our DFT code, with a search for lower electronic states, 2 runs (64 to 81 atoms): 43 to 56 s each on 16 vCPUs (AMD EPYC).", "RPBE single point on a slab in our DFT code, with a search for lower electronic states, 2 runs (64 to 81 atoms): 26 to 40 s each on 16 vCPUs (AMD EPYC).", "searches for saddles and their ends with a learned potential, and not DFT (81 atoms): 7 s on one shared H100.", "rev-vdW-DF2 force constants of an adsorbate by finite differences in our DFT code, 3 runs (81 atoms): 458 to 864 s each on 16 vCPUs (AMD EPYC, Intel Xeon)."]}